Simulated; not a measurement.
{"formula": "Ca3SiO5", "space_group": "R3m", "property": "point defect", "of": {"defect": "interstitial H"}, "method": {"name": "DD-RSH-CAM supercell at one k-point, with the atoms held where r²SCAN left them after a search in PBEsol, and corrected for its size", "program": "VASP 6.6.1, with our DFT code for the band gap and the permittivities, and pydefect 0.10.1 for the correction", "known_error": "Hydrogen's levels were 0.13 eV from measured ones on average in eight semiconductors, though in wide gaps it came out deep where a shallow state is also seen."}, "notes": ["Charges from +1 to −1 were calculated, in a supercell of 108 atoms whose images lie 11.7 Å apart. There, at one mean-value k-point, away from Γ, VASP relaxed eleven defect structures with PBEsol, and then, with r²SCAN, the best at each charge that the defect held. A relaxation stops, often at its first step in the second functional, once it is predicted to gain under 4 meV more in the first or 8 meV in the second, and that gain is counted. One that runs out of steps may have up to 50 meV left. The size correction (after Kumagai and Oba) uses a static permittivity of 8.9 to 10.8 by axis.", "VASP then ran DD-RSH-CAM on four of the defect's structures and on the perfect cell, with the atoms held. Those are the states that were stable in r²SCAN or might become so, and the hybrid hasn't tested any other charge. The valence-band top is the perfect cell's highest level, moved by r²SCAN's step from its k-point to the true top, and the gap of 6.7 eV is DD-RSH-CAM's by our DFT code. DD-RSH-CAM's share of exact exchange falls from 100% at short range to 33% at long range, which is the inverse of the crystal's electronic permittivity, and is half way between at 0.3 Å.", "Only its likeliest places were calculated, so a lower one may have been missed. Only the nearest neighbours are listed, so longer bonds may be left out.", "In our tests on nine oxides of Zn, Cd or main-group metals, DD-RSH-CAM's gap was always wider than the measured one, by 0.7 eV on average. So this gap may be too wide, and levels may lie nearer one edge or both than is given.", "The remaining notes are on the crystal's structure and ground state.", "The gap in r²SCAN is typically 20 to 30% too narrow, by our tests."], "caution": "Some of these results are doubtful; see the notes after them.", "structure": {"cell": {"a": 7.118, "c": 25.142}, "sites": [["Ca", "9b", 0.1505, 0.8495, 0], ["Ca", "9b", 0.1663, 0.8337, 0.7769], ["Ca", "9b", 0.1828, 0.8172, 0.5547], ["Si", "3a", 0, 0, 0.2239], ["Si", "3a", 0, 0, 0.4379], ["Si", "3a", 0, 0, 0.6587], ["O", "3a", 0, 0, 0.059], ["O", "3a", 0, 0, 0.1595], ["O", "3a", 0, 0, 0.3721], ["O", "3a", 0, 0, 0.5928], ["O", "3a", 0, 0, 0.8294], ["O", "3a", 0, 0, 0.945], ["O", "9b", 0.1239, 0.8761, 0.6815], ["O", "9b", 0.125, 0.875, 0.4599], ["O", "9b", 0.208, 0.792, 0.9109]], "relaxed_in": "r²SCAN", "starting_structure": "a calculated one from the Materials Project"}, "values": {"host_band_gap_eV": 6.67, "stable_charges": [1, -1], "transition_levels": [{"charges": "+1/-1", "above_valence_band_eV": 4.6, "below_conduction_band_eV": 2.06}]}, "ground_state": {"method": "r²SCAN", "program": "our DFT code", "energy_above_hull_meV_per_atom": 52, "magnetic_order": "none"}, "notes_on_the_results": {"notes": ["The perfect crystal gains by a distortion that a defect or a carrier set off in another calculation, so it is probably unstable at 0 K, and these numbers are for the undistorted form.", "As the Fermi level rises through the gap, the defect's charge goes from +1 to −1. (+1/−1) lies 4.60 eV above the valence-band top and 2.06 eV below the conduction-band bottom. It takes more than one electron at once (negative U), and there the charge 0 lies 1.63 eV higher.", "Counting from the valence-band top, the study from r²SCAN's energies, in HSE06's gap of 4.8 eV, has (+1/−1) at 3.09 eV. That puts (+1/−1) 1.74 eV below HSE06's conduction-band bottom.", "At a charge of +1, it has 1 O at 1.00 Å. At a charge of −1, it has 4 Ca at 2.29 to 2.48 Å, 1 Si at 2.46 Å and 5 O at 2.46 to 2.58 Å.", "The remaining notes are on the crystal's structure and ground state.", "Another structure of this formula, one from the Materials Project in space group P-1, lies 36 meV per atom below the crystal."]}, "run_times": {"this_property": ["Our DFT code, r²SCAN DFPT permittivity and Born charges with their ground state (27 atoms, 25 k-points, further k-points of its own for the field's response): 17 s on 16 vCPUs (AMD EPYC).", "Our DFT code, RPA@r²SCAN dielectric matrix at one q-point with its ground state (27 atoms, 4 k-points, 1,534 empty bands, 150 eV screening cutoff): 45 s on 16 vCPUs (AMD EPYC).", "Our DFT code, DD-RSH-CAM single point (27 atoms, 16 k-points): 46 s on 16 vCPUs (AMD EPYC).", "Our DFT code, r²SCAN single point (27 atoms, 25 k-points): 12 s on 4 vCPUs (AMD EPYC).", "Our DFT code, HSE06 single point (27 atoms, 16 k-points): 40 s on 16 vCPUs (AMD EPYC).", "Our DFT code, r²SCAN single point with band energies (27 atoms, 4×4×4 k-mesh, bands at 4 k-points): 22 s on 4 vCPUs (AMD EPYC).", "Our DFT code, r²SCAN DFPT Γ-point phonons, permittivity and Born charges with their ground state (27 atoms, 25 k-points, further k-points of its own for the field's response): 68 s on 16 vCPUs (AMD EPYC).", "pydefect, finite-size charge corrections, 17 runs: 2 to 5 s each on 4 vCPUs (AMD EPYC), summing to 48 s.", "Its runs, timed or not, include those on the perfect crystal, and the semilocal search for the defect's structures."]}}